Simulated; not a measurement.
{"formula": "Cu2ZrTeS2", "space_group": "C2/m", "property": "band gap under pressure", "method": {"name": "r²SCAN, from cells of slightly less and more volume with the shape and atoms relaxed, at 0 K", "program": "dft", "known_error": "In our tests of r²SCAN on nine mostly stiff crystals without moments, the gap's dE/d ln V was on average 1.0 eV from the measured one and its dE/dP 7 meV per GPa, though a soft crystal's error per GPa can be many times that."}, "notes": ["The slopes leave out spin–orbit coupling, which can change them.", "The remaining notes are on the crystal's structure and ground state.", "r²SCAN puts Cu's and Ag's filled d levels too high, so such a compound's gap is typically 0.6 to 1.1 eV too narrow, and can close."], "values": {"gap_slope_with_pressure_meV_per_GPa": -71.0, "gap_slope_with_log_volume_eV": 2.71, "least_direct_gap_slope_with_log_volume_eV": 1.71, "hydrostatic_bulk_modulus_GPa": 38.1}, "structure": {"cell": {"a": 19.519, "b": 3.905, "c": 7.324, "beta": 102.48}, "sites": [["Cu", "4i", 0.0468, 0, 0.163], ["Cu", "4i", 0.2902, 0, 0.5782], ["Zr", "4i", 0.3624, 0, 0.9624], ["Te", "4i", 0.2528, 0, 0.2208], ["S", "4i", 0.0747, 0, 0.8597], ["S", "4i", 0.4104, 0, 0.6835]], "relaxed_in": "r²SCAN", "starting_structure": "a calculated one from the Open Quantum Materials Database"}, "ground_state": {"method": "r²SCAN", "program": "dft", "energy_above_hull_meV_per_atom": 52, "band_gap_eV": 0.29, "band_gap_with_spin_orbit_eV": 0.25, "magnetic_order": "none"}, "notes_on_the_results": {"notes": ["With 1% less and more volume (steps of 0.01 in ln V), and the shape and atoms relaxed, the pressure changes by +0.39 and −0.37 GPa, which is a bulk modulus of 38.1 GPa. Each 1% of volume changes a by 0.26%, b by 0.15% and c by 0.69%, and the angles too.", "The r²SCAN gap changes by −27 meV when squeezed and by +27 meV when stretched, so dE/d ln V is 2.71 eV and dE/dP is −71.0 meV per GPa.", "The least direct gap changes by −17 meV when squeezed and by +17 meV when stretched, so its dE/d ln V is 1.71 eV and its dE/dP is −44.8 meV per GPa."]}, "run_times": {"this_property": ["r²SCAN relaxation in a fixed cell, 7 runs (12 atoms, 150 k-points): from 9 s (1 step) to 51 s (6 steps) on 16 vCPUs (Intel Xeon), summing to 3.0 min.", "r²SCAN single point with band energies, 3 runs (12 atoms, 96 k-points): from 18 s (bands at 140 k-points) to 21 s (bands at 162 k-points) on 16 vCPUs (Intel Xeon), summing to 57 s.", "Together these used 63 vCPU-minutes."]}}